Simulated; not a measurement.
{"formula": "Cs2NaGaP2", "space_group": "Ibam", "property": "relaxed structure and formation energy", "method": {"name": "r²SCAN+rVV10", "program": "dft"}, "notes": ["A learned potential took the relaxation's first steps, and DFT finished it. No distortion of lower symmetry was looked for, except any that an order of spins or orbitals brings, so the crystal may be unstable against one.", "The hull is built from a list of measured and predicted phases of these elements, in the same method. Most of those were relaxed by a learned potential and then loosely by DFT, which in a few left the potential's cell as it was.", "Our list of phases has no other structure of this formula, so none was compared.", "The relaxed crystal is itself among the listed phases, one from the Materials Project.", "The gap in r²SCAN+rVV10 is typically 20 to 30% too narrow, by our tests."], "values": {"formation_energy_eV_per_atom": -0.628, "energy_above_hull_meV_per_atom": 0, "cohesive_energy_eV_per_atom": 2.76, "band_gap_eV": 1.69, "gap_is_direct": false, "least_direct_gap_eV": 1.74, "density_g_per_cm3": 4.07, "volume_Å3_per_atom": 28.59, "magnetic_order": "none", "dimensions_of_bonding": 3, "is_polar": false, "nearest_neighbours_Å": {"Ga–P": 2.45, "Na–P": 2.89, "Cs–P": 3.46}, "neighbours": {"Cs": "5 P at 3.46 to 3.88 Å, 2 Na at 3.56 Å and 2 Ga at 3.68 Å [1 more P at 4.09 Å]", "Na": "4 P at 2.89 Å [NaP₄, with angles of 91, 112 and 127°]", "Ga": "4 P at 2.45 Å [GaP₄ tetrahedron, angles 98 to 116°]", "P": "2 Ga at 2.45 Å (82° apart), 2 Na at 2.89 Å and 5 Cs at 3.46 to 3.88 Å"}, "shortest_distances_of_other_pairs_Å": {"Na–Na": 3.22, "Ga–Ga": 3.22, "Na–Ga": 3.35}, "lowest_mixture_of_other_formulas": [{"formula": "Cs3GaP2", "space_group": "P2_1/c", "share_of_atoms": 0.625, "formation_energy_eV_per_atom": -0.599, "structure_is_from": "the Materials Project"}, {"formula": "CsNa8Ga3P6", "space_group": "Pnma", "share_of_atoms": 0.375, "formation_energy_eV_per_atom": -0.55, "structure_is_by_analogy": true}], "energy_above_that_mixture_meV_per_atom": -47}, "measured": ["Measured on NaCs2GaP2 (phase not stated): density 4.01 g/cm³ (orthorhombic, X-ray density)."], "structure": {"cell": {"a": 6.705, "b": 15.879, "c": 6.444}, "sites": [["Cs", "8j", 0.2311, 0.1744, 0], ["Na", "4a", 0, 0, 0.25], ["Ga", "4b", 0.5, 0, 0.25], ["P", "8j", 0.1978, 0.4186, 0]], "relaxed_in": "r²SCAN+rVV10", "before_relaxation": {"source": "a calculated one from the Materials Project", "space_group": "Ibam", "cell": {"a": 6.848, "b": 16.284, "c": 6.541}, "sites": [["Cs", "8j", 0.2393, 0.1719, 0], ["Na", "4a", 0, 0, 0.25], ["Ga", "4b", 0.5, 0, 0.25], ["P", "8j", 0.1969, 0.4197, 0]]}}, "notes_on_the_results": {"notes": ["Through its 4 P, Na shares edges with 2 Na and 2 Ga, and corners with 4 Ga. Through its 4 P, Ga shares edges with 2 Na and 2 Ga, and corners with 4 Na. That count leaves out Cs.", "The strongest bonds, judged by their lengths, form a three-dimensional network, which would be layers without the Cs–P bonds of 3.88 Å or more.", "The formation energy is relative to bcc Cs, bcc Na, α-Ga and black P (measured enthalpies usually start from red P or else from white P, which lies higher).", "No moments survive from a start with parallel spins.", "The band gap is indirect, from a point near k = (0, 0.89, 0.1) to Γ. The least direct gap lies at Γ. Here k is in the reciprocal axes of the conventional cell."], "on_the_method": {"known_error": "On compounds with a large volume per atom in our tests, it missed measured formation enthalpies by 0.06 eV per atom and volumes by 1.7% on average. Its competing phases and elements may have used any of our builds. Put on one zero, their energies agreed within 0.13 meV per atom in nine of ten, but about one magnetic run in fifty ended in another state."}}, "run_times": {"relaxation_and_ground_state": ["r²SCAN+rVV10 single point, 2 runs (12 atoms): 30 s (32 k-points, spin-polarised) and 41 s (120 k-points) on 4 vCPUs (Intel Xeon).", "r²SCAN+rVV10 relaxation (12 atoms, 32 k-points, 5 steps): 11 s on 16 vCPUs (Intel Xeon).", "r²SCAN+rVV10 single point with band energies (12 atoms, 32 k-points, bands at 60 k-points): 13 s on 16 vCPUs (Intel Xeon).", "r²SCAN+rVV10 single point with band energies, 2 runs (12 atoms, 32 k-points): 17 s (bands at 11 k-points) and 23 s (bands at 16 k-points) on 4 vCPUs (Intel Xeon).", "Together these used 14 vCPU-minutes."]}}